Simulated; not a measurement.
{"formula": "Na2CeWN4", "space_group": "Pmn2_1", "property": "relaxed structure and formation energy", "method": {"name": "r²SCAN", "program": "dft", "known_error": "On compounds other than oxides and halides in our tests, it missed measured formation enthalpies by 0.06 eV per atom and volumes by 1.6% on average. Its competing phases and elements may have used any of our builds. Put on one zero, their energies agreed within 0.13 meV per atom in nine of ten, but about one magnetic run in fifty ended in another state."}, "notes": ["A learned potential took the relaxation's first steps, and DFT finished it. No distortion of lower symmetry was looked for, except any that an order of spins or orbitals brings, so the crystal may be unstable against one.", "The values with spin–orbit coupling rest on a further run, with no atom moved. All the others leave it out.", "The hull is built from a list of measured and predicted phases of these elements, in the same method. Most of those were relaxed by a learned potential and then loosely by DFT, which in a few left the potential's cell as it was.", "In our tests the cohesive energies of 22 transition metals missed by 0.4 eV per atom on average, and a compound carries its elements' errors in proportion.", "A label such as N1 counts that element's sites, in the structure's order.", "The formation energy is relative to bcc Na, fcc Ce, bcc W and N₂ molecules.", "Our list of phases has no other structure of this formula, so none was compared.", "The gap in r²SCAN is typically 20 to 30% too narrow, by our tests.", "With spin–orbit coupling a gap in r²SCAN is usually too narrow, so it needn't be nearer the real one than the gap without."], "values": {"formation_energy_eV_per_atom": -0.888, "energy_above_hull_meV_per_atom": 62, "cohesive_energy_eV_per_atom": 5.04, "band_gap_eV": 1.32, "gap_is_direct": false, "least_direct_gap_eV": 1.33, "density_g_per_cm3": 5.54, "volume_Å3_per_atom": 15.96, "magnetic_order": "none", "formation_energy_with_spin_orbit_eV_per_atom": -0.883, "band_gap_with_spin_orbit_eV": 1.18, "least_direct_gap_with_spin_orbit_eV": 1.2, "dimensions_of_bonding": 3, "is_polar": true, "nearest_neighbours_Å": {"W–N": 1.83, "Ce–N": 2.17, "Na–N": 2.32}, "neighbours": {"Na": "5 N at 2.32 to 2.75 Å [distorted NaN₅ trigonal bipyramid]", "Ce": "5 N at 2.17 to 2.73 Å, 4 W (1 at 3.22 and 3 at 3.58 Å) and 4 Na at 3.44 Å [distorted CeN₅ trigonal bipyramid]", "W": "4 N (1 at 1.83, 1 at 1.88 and 2 at 1.89 Å), 4 Na (2 at 3.19 and 2 at 3.56 Å) and 4 Ce (1 at 3.22 and 3 at 3.58 Å)", "N1": "1 W at 1.88 Å, 2 Ce at 2.44 and 2.73 Å and 2 Na at 2.58 Å", "N2": "1 W at 1.83 Å, 1 Ce at 2.17 Å and 2 Na at 2.32 Å", "N3": "1 W at 1.89 Å, 1 Ce at 2.25 Å and 3 Na (1 at 2.41, 1 at 2.43 and 1 at 2.75 Å)"}, "shortest_distances_of_other_pairs_Å": {"Na–Na": 3.27}, "lowest_mixture_of_other_formulas": [{"formula": "Na3WN3", "space_group": "Cc", "share_of_atoms": 0.583, "formation_energy_eV_per_atom": -0.609, "structure_is_from": "the Materials Project"}, {"formula": "Ce3WN6", "space_group": "Cmc2_1", "share_of_atoms": 0.417, "formation_energy_eV_per_atom": -1.426, "structure_is_from": "Alexandria"}], "energy_above_that_mixture_meV_per_atom": 62}, "structure": {"cell": {"a": 7.127, "b": 7.007, "c": 5.113}, "sites": [["Na", "4b", 0.2448, 0.1454, 0], ["Ce", "2a", 0, 0.3597, 0.4998], ["W", "2a", 0, 0.6782, 0.0468], ["N", "2a", 0, 0.4164, 0.971], ["N", "2a", 0, 0.6615, 0.4043], ["N", "4b", 0.2287, 0.8025, 0.9676]], "relaxed_in": "r²SCAN", "before_relaxation": {"source": "a calculated one from the Alexandria database", "space_group": "Pmn2_1", "cell": {"a": 7.175, "b": 6.992, "c": 5.268}, "sites": [["Na", "4b", 0.2457, 0.1477, 0], ["Ce", "2a", 0, 0.359, 0.5], ["W", "2a", 0, 0.6754, 0.04], ["N", "2a", 0, 0.4132, 0.9547], ["N", "2a", 0, 0.6584, 0.3912], ["N", "4b", 0.2287, 0.801, 0.9588]]}}, "notes_on_the_results": {"notes": ["Through its 5 N, Na shares edges with 2 Na, 2 Ce and 1 W, and corners with 4 Na (Na–N–Na 85 to 162°), 2 Ce and 3 W. Through its 5 N, Ce shares edges with 4 Na and 1 W, and corners with 4 Na, 2 Ce (Ce–N–Ce 162°) and 3 W. Through its 4 N, W shares edges with 2 Na and 1 Ce, and corners with 6 Na and 3 Ce.", "No moments survive from a start with parallel spins.", "The band gap is indirect, from Γ to a point near k = (0.07, 0.5, 0). The least direct gap lies at Γ. Here k is in the reciprocal axes of the conventional cell."]}, "run_times": {"relaxation_and_ground_state": ["The learned potential PET-MAD, first guess at the structure, which DFT may not use (16 atoms): 11 s on 4 vCPUs (Intel Xeon).", "r²SCAN single point, 3 runs (16 atoms): from 12 s (24 k-points) to 49 s (160 k-points) on 4 vCPUs (Intel Xeon), summing to 96 s.", "r²SCAN relaxation (16 atoms, 48 k-points, 6 steps): 39 s on 4 vCPUs (Intel Xeon).", "r²SCAN single point with band energies (16 atoms, 48 k-points, bands at 75 k-points): 8 s on 16 vCPUs (AMD EPYC).", "r²SCAN single point with band energies, 2 runs (16 atoms, 48 k-points): 21 s (bands at 8 k-points) and 23 s (bands at 36 k-points) on 4 vCPUs (Intel Xeon).", "r²SCAN+SOC single point with band energies, 2 runs (16 atoms, 24 k-points): 8 s (bands at 15 k-points) and 16 s (with a search for the band edges over many further k-points) on 16 vCPUs.", "Together these used 21 vCPU-minutes."]}}